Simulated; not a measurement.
{"material": "amorphous Al₆₆Si₃₄ oxide", "family": "amorphous high-κ oxides", "design": {"base": "Al", "second": "Si", "second_percent": 34, "third": null, "third_percent": 0, "fourth": null, "fourth_percent": 0, "nitrogen": 0}, "nominal_atomic_percent": {"Al": 24.72, "O": 62.55, "Si": 12.73}, "method": "One cell of this glass, which learned potentials quenched from the melt and DFT then relaxed. One cell's values scatter about the glass's. Springs kept the hot anions from pairing. So fast a quench leaves more disorder than a real glass has, and the composition may really crystallise or unmix. VASP then calculated the cells in r²SCAN+rVV10 at one k-point, without spin. A cell counts as relaxed if no force is over 0.15 eV/Å. A learned potential proposes how the ions follow a strain or a field, and directions in which it slides are pinned. That can leave one cell's modulus a fifth too high. The moduli are Voigt's averages, an upper bound. Neighbours are counted within 1.32 times the cation's usual distance to its three nearest anions, and their means are over the cations. The mean bond length averages each kind of bond's median. The formation energy is from the elements' crystals and molecules, whose runs had their own cutoff and k-meshes, with no correction. The electrons' responses are plain r²SCAN's. The spectrum is of independent electrons on a finer mesh, with the empty bands raised by HSE06's shift. Tauc's line is fitted where α is 30,000 to 200,000 per cm, and no gap is given where it ends well below the cells' lowest transitions. The index is at 633 nm, from ε∞ in a finite field, with that spectrum's dispersion.", "check_against_measurements": {"summary": "Against measurements on dense films and bulk glasses of oxides and oxynitrides, this method's mean error, and its root-mean-square error in a change, were: density 1% low and 5% (45 cases); Young's modulus 18% low and 21% (29 cases); index 1% high and 3% (34 cases); dielectric constant κ 3% low and 37% (76 cases); Tauc gap 13% low and 23% (31 cases, and 1 with no value). Over amorphous materials of all sorts, they were 1% high and 2% for 50 bond lengths, and 1% high and 13% for 53 coordination numbers. No formation energy or thermal conductivity was compared.", "properties": {"density": {"bar": "met", "least_change_taken_as_resolved": "12%"}, "Young's modulus": {"bar": "missed, with an error in a change of 21% (23% among films), against a bar of 11% and 64% for predicting no change", "least_change_taken_as_resolved": "26%"}, "refractive index": {"bar": "missed, with an error in a change of 4.1% among films, against a bar of 3.5% and 19% for predicting no change", "least_change_taken_as_resolved": "7%"}, "dielectric constant κ": {"bar": "missed, with an error in a change of 37% (45% among films), against a bar of 15% and 90% for predicting no change", "least_change_taken_as_resolved": "57%"}, "Tauc gap": {"bar": "missed, with an error in a change of 23%, against a bar of 9% and 39% for predicting no change", "least_change_taken_as_resolved": "26%"}, "mean bond length": {"bar": "missed, with an error in a change of 2.7% among films, against a bar of 2% and 22% for predicting no change", "least_change_taken_as_resolved": "4%"}, "mean coordination number": {"bar": "missed, with an error in a change of 13% (15% among films), against a bar of 10% and 69% for predicting no change", "least_change_taken_as_resolved": "17%"}}}, "atoms_in_the_cell": {"Al": 24, "O": 62, "Si": 13}, "density_g_per_cm3": 2.864, "youngs_modulus_gpa": 119.481, "mean_coordination": 4.297, "mean_bond_length_angstrom": 1.748, "formation_energy_ev_per_atom": -3.1, "static_dielectric_constant": 6.977, "refractive_index": 1.61, "tauc_gap_ev": 5.975, "bulk_modulus_gpa": 89.214, "shear_modulus_gpa": 46.79, "electronic_dielectric_constant": 2.559, "hse06_gap_between_levels_at_gamma_ev": 5.667, "failures": [], "structure_from_the_learned_potential": {"cubic_cell_side_angstrom": 10.523, "positions_angstrom": {"Al": [[5.066, 0.255, 2.759], [7.962, 7.282, 8.959], [10.5, 6.026, 3.708], [8.741, 1.448, 3.718], [5.477, 1.44, 7.893], [3.011, 8.036, 1.006], [9.858, 5.957, 6.683], [1.887, 10.205, 2.821], [5.789, 6.46, 0.372], [4.776, 5.294, 4.236], [9.444, 10.031, 8.73], [2.006, 9.44, 9.472], [6.712, 9.625, 7.385], [8.379, 7.602, 2.049], [5.295, 3.116, 0.144], [1.158, 8.598, 6.877], [7.659, 4.536, 0.659], [2.948, 2.028, 1.366], [7.77, 7.075, 5.5], [8.422, 1.75, 6.77], [0.421, 3.418, 1.857], [3.121, 5.07, 1.591], [10.347, 5.711, 0.623], [0.529, 7.148, 9.111]], "O": [[10.455, 2.841, 9.121], [6.351, 7.421, 9.599], [2.165, 3.461, 7.991], [7.362, 8.821, 5.847], [3.575, 9.414, 10.492], [0.74, 5.341, 9.412], [7.825, 2.889, 3.732], [0.348, 8.979, 8.694], [5.386, 1.907, 3.141], [2.634, 8.528, 2.748], [5.716, 10.099, 1.251], [8.358, 6.676, 7.292], [3.32, 0.531, 2.327], [6.82, 2.986, 1.275], [5.814, 4.787, 0.067], [2.659, 8.876, 7.891], [0.441, 4.292, 3.683], [2.312, 3.189, 5.382], [6.262, 6.205, 5.51], [1.113, 0.314, 4.177], [4.224, 6.858, 7.194], [9.477, 6.961, 9.981], [2.739, 8.479, 5.582], [5.858, 4.546, 3.135], [0.658, 6.973, 7.294], [0.028, 9.561, 6.058], [1.428, 6.778, 4.253], [4.418, 4.618, 5.814], [9.479, 0.876, 7.772], [1.221, 2.243, 0.641], [3.736, 3.586, 0.965], [10.426, 4.397, 7.034], [9.659, 1.301, 2.233], [4.314, 1.489, 0.128], [6.013, 5.113, 7.934], [1.883, 2.643, 2.773], [9.345, 6.287, 5.019], [5.593, 0.013, 9.009], [7.609, 7.871, 3.658], [1.716, 0.622, 9.317], [4.204, 6.938, 4.039], [8.081, 4.546, 9.451], [9.581, 1.498, 5.31], [4.013, 1.834, 7.102], [5.075, 9.332, 6.843], [8.803, 9.217, 1.447], [7.37, 6.321, 1.3], [9.911, 6.682, 2.185], [9.791, 0.505, 10.289], [0.843, 9.97, 1.462], [1.737, 7.769, 10.337], [4.032, 6.589, 1.085], [6.047, 2.756, 8.99], [8.025, 9.061, 8.495], [1.476, 1.203, 6.629], [6.871, 0.835, 6.937], [1.37, 5.045, 1.365], [7.789, 3.322, 7.087], [9.457, 4.233, 1.165], [5.451, 9.592, 3.968], [7.855, 0.005, 3.832], [3.165, 4.742, 3.38]], "Si": [[7.064, 3.966, 8.356], [0.552, 1.564, 9.842], [9.821, 10.441, 1.363], [5.233, 5.678, 6.678], [4.893, 10.47, 10.464], [2.785, 7.594, 4.151], [1.997, 3.742, 3.954], [6.991, 9.291, 4.285], [6.458, 3.073, 2.916], [0.696, 4.056, 8.375], [2.565, 2.416, 6.792], [0.413, 0.536, 5.604], [3.854, 8.38, 6.876]]}}, "structure_relaxed_by_dft": {"cubic_cell_side_angstrom": 10.515, "positions_angstrom": {"Al": [[5.06, 0.256, 2.761], [7.954, 7.281, 8.96], [10.483, 6.014, 3.704], [8.739, 1.46, 3.718], [5.479, 1.442, 7.884], [3.011, 8.026, 1.002], [9.843, 5.95, 6.68], [1.887, 10.199, 2.818], [5.779, 6.452, 0.374], [4.772, 5.295, 4.226], [9.436, 10.026, 8.724], [2.01, 9.432, 9.462], [6.706, 9.62, 7.389], [8.373, 7.598, 2.048], [5.292, 3.109, 0.145], [1.151, 8.598, 6.875], [7.654, 4.53, 0.665], [2.941, 2.025, 1.356], [7.766, 7.072, 5.493], [8.421, 1.756, 6.761], [0.412, 3.405, 1.857], [3.118, 5.064, 1.588], [10.341, 5.708, 0.626], [0.528, 7.151, 9.102]], "O": [[10.442, 2.844, 9.116], [6.336, 7.411, 9.586], [2.171, 3.454, 7.996], [7.36, 8.818, 5.852], [3.58, 9.401, 10.482], [0.73, 5.344, 9.404], [7.816, 2.897, 3.741], [0.348, 8.979, 8.684], [5.381, 1.903, 3.153], [2.627, 8.52, 2.738], [5.724, 10.097, 1.254], [8.347, 6.673, 7.292], [3.319, 0.529, 2.317], [6.818, 2.971, 1.275], [5.816, 4.78, 0.074], [2.655, 8.866, 7.887], [0.434, 4.28, 3.675], [2.302, 3.186, 5.384], [6.252, 6.206, 5.506], [1.111, 0.313, 4.172], [4.202, 6.841, 7.184], [9.469, 6.96, 9.975], [2.729, 8.472, 5.574], [5.847, 4.546, 3.12], [0.652, 6.968, 7.286], [0.015, 9.549, 6.048], [1.421, 6.768, 4.242], [4.413, 4.608, 5.798], [9.475, 0.88, 7.766], [1.222, 2.24, 0.638], [3.738, 3.579, 0.967], [10.428, 4.392, 7.02], [9.652, 1.314, 2.228], [4.313, 1.484, 0.122], [5.997, 5.1, 7.928], [1.888, 2.635, 2.77], [9.33, 6.275, 5.016], [5.602, 0.011, 8.995], [7.613, 7.87, 3.659], [1.726, 0.623, 9.308], [4.199, 6.936, 4.033], [8.079, 4.55, 9.448], [9.577, 1.507, 5.308], [4.018, 1.827, 7.087], [5.074, 9.314, 6.84], [8.791, 9.213, 1.449], [7.363, 6.32, 1.301], [9.902, 6.678, 2.182], [9.785, 0.506, 10.276], [0.843, 9.967, 1.46], [1.736, 7.767, 10.325], [4.029, 6.58, 1.083], [6.05, 2.748, 8.987], [8.017, 9.059, 8.498], [1.475, 1.194, 6.631], [6.869, 0.838, 6.924], [1.368, 5.036, 1.358], [7.793, 3.329, 7.082], [9.444, 4.232, 1.169], [5.449, 9.584, 3.967], [7.861, 0.012, 3.84], [3.162, 4.738, 3.376]], "Si": [[7.061, 3.965, 8.353], [0.556, 1.563, 9.827], [9.811, 10.438, 1.36], [5.224, 5.668, 6.67], [4.896, 10.456, 10.452], [2.777, 7.588, 4.141], [1.996, 3.734, 3.952], [6.991, 9.288, 4.289], [6.45, 3.071, 2.916], [0.698, 4.057, 8.37], [2.565, 2.409, 6.792], [0.409, 0.536, 5.6], [3.845, 8.369, 6.868]]}}, "run_times": ["melt and quench on the learned potential PET-MAD-S 1.6 (with VASP's single points, to correct its pressure), 4 runs (96 to 104 atoms): 2,760 to 6,846 s each on 4 vCPUs (AMD EPYC, Intel Xeon).", "r²SCAN+rVV10 relaxation in VASP, 6 runs (96 to 104 atoms): 166 to 361 s each on 16 vCPUs (AMD EPYC, Intel Xeon).", "r²SCAN response to a field in VASP, 4 runs (96 to 104 atoms): 445 to 1,262 s each on 16 vCPUs (AMD EPYC, Intel Xeon).", "r²SCAN+rVV10 force constants in VASP, 4 runs (96 to 104 atoms): 507 to 585 s each on 16 vCPUs (AMD EPYC).", "r²SCAN+rVV10 elastic constants in VASP, 6 runs (96 to 104 atoms): 587 to 1,052 s each on 16 vCPUs (AMD EPYC, Intel Xeon).", "HSE06 levels in VASP, 4 runs (96 to 104 atoms): 91 to 320 s each on 16 vCPUs (AMD EPYC, Intel Xeon).", "r²SCAN optical spectrum in VASP, 4 runs (96 to 104 atoms): 332 to 677 s each on 16 vCPUs (AMD EPYC).", "melt and quench on the learned potential PET-MAD-S 1.6, 2 runs (96 atoms): 2,805 to 2,963 s each on 4 vCPUs (Intel Xeon)."]}